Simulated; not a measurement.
{"formula": "SrInF5", "space_group": "C2/c", "property": "surface energy and band edges", "of": {"face": "(1 1 0)", "terminations": ["F, with F at 0.19 Å and F at 0.89 Å beneath it as cut", "F, with F at 0.10 Å and Sr at 0.92 Å beneath it as cut"]}, "method": {"name": "r²SCAN on a slab, with HSE06 for the band edges that are marked so", "program": "dft", "known_error": "In our tests on ten faces, ionisation energies were on average 0.4 eV off in HSE06 and 0.8 in r²SCAN, and up to 1.1 and 1.7 too low (MgO), and seven faces' affinities 0.3 and 0.4 eV off on average, and up to 0.9 and 1.2; the surface energy is untested."}, "notes": ["The band edges are the crystal's own, and leave out the face's states in the gap, which either side may hold.", "The cut breaks 6.6 Sr–F (2.37 to 2.60 Å) and 4.4 In–F (2.09 Å) bonds per nm², for the two new faces together.", "The slab's two sides differ, so its energy and stress are their means, and any pair of numbers is in the order of the terminations.", "The slab is bare and stoichiometric. A learned potential (PET-OMat) chose its cut and starting positions, from which r²SCAN relaxed it, with its middle held. A reconstruction may have been missed.", "The remaining notes are on the crystal's structure and ground state.", "The gap of a halide in r²SCAN is typically 25 to 35% too narrow, by our tests."], "caution": "Some of these results are doubtful; see the notes after them.", "values": {"mean_surface_energy_J_per_m2": 0.72, "ionisation_energy_eV": [11.52, 9.08], "electron_affinity_eV": [5.53, 3.09], "ionisation_energy_hse06_eV": [12.61, 10.12], "electron_affinity_hse06_eV": [5.27, 2.78], "filled_surface_states_above_valence_top_eV": 1.16, "mean_tensile_surface_stress_averaged_over_directions_N_per_m": 0.2, "outer_atoms_move_out_from_slab_middle_A": [{"F": 0.39}, {"F": -0.01}]}, "structure": {"cell": {"a": 9.679, "b": 6.948, "c": 8.185, "beta": 115.09}, "sites": [["Sr", "4e", 0, 0.4575, 0.25], ["In", "4a", 0, 0, 0], ["F", "4e", 0, 0.0839, 0.25], ["F", "8f", 0.0089, 0.2977, 0.9716], ["F", "8f", 0.2307, 0.0175, 0.6183]], "relaxed_in": "r²SCAN", "starting_structure": "a calculated one from the Alexandria database", "slab": {"atoms": 42, "thickness_A": 16.3, "surface_cell": {"a": 5.96, "b": 8.19, "gamma": 69.8}}}, "ground_state": {"method": "r²SCAN", "program": "dft", "energy_above_hull_meV_per_atom": 47, "magnetic_order": "none"}, "notes_on_the_results": {"notes": ["Relaxing moves F atoms by up to 1.1 Å, so the values are of a face that has rearranged, and may no longer end as it was cut."]}, "run_times": {"this_property": ["The learned potential PET-OMat, first guess at the structure, which DFT may not use (14 atoms): 10 s on 4 vCPUs (Intel Xeon).", "The learned potential PET-OMat, screening and relaxations of candidate slabs, 3 runs (at most 128 atoms): from 1.9 min (1 face) to 12 min (17 faces) on 16 vCPUs, summing to 15 min.", "r²SCAN relaxation in a fixed cell, 6 runs (6 k-points, cell with vacuum): from 31 s (28 atoms, 7 steps) to 97 s (84 atoms, 7 steps) on 16 vCPUs (Intel Xeon), summing to 5.8 min.", "r²SCAN single point, 8 runs (cell with vacuum): from 21 s (28 atoms, 12 k-points) to 53 s (70 atoms, 8 k-points) on 16 vCPUs (Intel Xeon), summing to 4.9 min.", "r²SCAN single point, 4 runs: from 19 s (14 atoms, 56 k-points) to 34 s (28 atoms, 6 k-points, cell with vacuum) on 4 vCPUs (Intel Xeon), summing to 98 s.", "r²SCAN single point with band energies, 3 runs (cell with vacuum): from 2.1 min (70 atoms, 8 k-points, bands at 22 k-points) to 2.2 min (42 atoms, 12 k-points, bands at 29 k-points) on 16 vCPUs (Intel Xeon), summing to 6.6 min.", "r²SCAN single point with band energies, 2 runs (14 atoms, bands at 1 k-point): 11 s (30 k-points) and 12 s (32 k-points) on 4 vCPUs (Intel Xeon).", "HSE06 single point with band energies (14 atoms, 30 k-points, bands at 2 k-points): 20 s on 16 vCPUs (Intel Xeon).", "HSE06 single point, 2 runs (6 k-points, cell with vacuum): 52 s (28 atoms) and 3.2 min (42 atoms) on 16 vCPUs (Intel Xeon).", "Together these used 10 vCPU-hours.", "These runs were for 3 cuts of its faces together."]}}